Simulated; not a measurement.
{"formula": "Cs2SO4", "space_group": "Pnma", "property": "infrared spectrum", "method": {"name": "r²SCAN, from the harmonic vibrations at Γ and the Born charges", "program": "dft", "known_error": "In our tests of r²SCAN on 200 measured infrared and Raman lines of 41 crystals, half of the frequencies were within 1.6% and nine in ten within 7%, soft ones worst, but no intensity was compared with a measurement."}, "notes": ["By symmetry, the optical modes are 13Ag + 8B1g + 13B2g + 8B3g, seen in Raman spectra alone; 12B1u + 7B2u + 12B3u, seen in infrared spectra alone; and 8Au, seen in neither.", "Only a few kinds of bond are examined in naming a mode's motion, so it may also stretch others.", "The lines are at their harmonic, transverse frequencies. Stability away from Γ wasn't calculated. Intensities are areas, averaged over directions and for a mole of the formula as it's written. A relative one has the largest as 100, and is null where symmetry forbids the line. Brackets give the direction of the field that is absorbed. Only the main shares of the kinetic energy are given.", "The remaining notes are on the crystal's structure and ground state.", "The gap in r²SCAN is typically 20 to 30% too narrow, by our tests."], "caution": "Some of these results are doubtful; see the notes after them.", "values": {"infrared_active_lines": 31, "strongest_line_cm-1": 1085, "its_intensity_km_per_mol": 834, "total_intensity_km_per_mol": 2972, "highest_polar_longitudinal_frequency_cm-1": 1152, "lines": [{"frequency_cm-1": 39, "symmetry": "Ag", "relative_intensity": null, "raman_active": true, "kinetic_energy": "Cs 80%, O 16%"}, {"frequency_cm-1": 43, "symmetry": "B1u (∥ c)", "relative_intensity": 0, "raman_active": false, "kinetic_energy": "Cs 87%"}, {"frequency_cm-1": 48, "symmetry": "Au", "relative_intensity": null, "raman_active": false, "kinetic_energy": "Cs 77%, O 16%"}, {"frequency_cm-1": 49, "symmetry": "B1g", "relative_intensity": null, "raman_active": true, "kinetic_energy": "Cs 94%"}, {"frequency_cm-1": 50, "symmetry": "Ag", "relative_intensity": null, "raman_active": true, "kinetic_energy": "Cs 99%"}, {"frequency_cm-1": 50, "symmetry": "B3g", "relative_intensity": null, "raman_active": true, "kinetic_energy": "Cs 90%"}, {"frequency_cm-1": 54, "symmetry": "Au", "relative_intensity": null, "raman_active": false, "kinetic_energy": "Cs 94%"}, {"frequency_cm-1": 56, "symmetry": "Ag", "relative_intensity": null, "raman_active": true, "kinetic_energy": "Cs 79%"}, {"frequency_cm-1": 57, "symmetry": "B2g", "relative_intensity": null, "raman_active": true, "kinetic_energy": "Cs 99%"}, {"frequency_cm-1": 57, "symmetry": "B2g", "relative_intensity": null, "raman_active": true, "kinetic_energy": "Cs 98%"}, {"frequency_cm-1": 58, "symmetry": "B3u (∥ a)", "relative_intensity": 0, "raman_active": false, "kinetic_energy": "Cs 98%"}, {"frequency_cm-1": 58, "symmetry": "B1g", "relative_intensity": null, "raman_active": true, "kinetic_energy": "Cs 77%, O 15%"}, {"frequency_cm-1": 60, "symmetry": "B3g", "relative_intensity": null, "raman_active": true, "kinetic_energy": "Cs 87%"}, {"frequency_cm-1": 62, "symmetry": "B3u (∥ a)", "relative_intensity": 0, "raman_active": false, "kinetic_energy": "Cs 99%"}, {"frequency_cm-1": 63, "symmetry": "Ag", "relative_intensity": null, "raman_active": true, "kinetic_energy": "Cs 95%"}, {"frequency_cm-1": 67, "symmetry": "B1u (∥ c)", "relative_intensity": 0, "raman_active": false, "kinetic_energy": "Cs 93%"}, {"frequency_cm-1": 69, "symmetry": "B3u (∥ a)", "relative_intensity": 0, "raman_active": false, "kinetic_energy": "Cs 93%"}, {"frequency_cm-1": 70, "symmetry": "B2u (∥ b)", "relative_intensity": 0, "raman_active": false, "kinetic_energy": "Cs 96%"}, {"frequency_cm-1": 71, "symmetry": "B2g", "relative_intensity": null, "raman_active": true, "kinetic_energy": "Cs 88%"}, {"frequency_cm-1": 80, "symmetry": "B2g", "relative_intensity": null, "raman_active": true, "kinetic_energy": "Cs 85%"}, {"frequency_cm-1": 83, "symmetry": "B1u (∥ c)", "relative_intensity": 0, "raman_active": false, "kinetic_energy": "Cs 88%"}, {"frequency_cm-1": 84, "symmetry": "Au", "relative_intensity": null, "raman_active": false, "kinetic_energy": "O 73%, Cs 16%"}, {"frequency_cm-1": 86, "symmetry": "B2u (∥ b)", "relative_intensity": 5, "raman_active": false, "kinetic_energy": "O 73%, Cs 16%"}, {"frequency_cm-1": 98, "symmetry": "B1u (∥ c)", "relative_intensity": 8, "raman_active": false, "kinetic_energy": "O 62%, Cs 23%, S 16%"}, {"frequency_cm-1": 98, "symmetry": "B1g", "relative_intensity": null, "raman_active": true, "kinetic_energy": "O 72%, S 16%"}, {"frequency_cm-1": 99, "symmetry": "B3g", "relative_intensity": null, "raman_active": true, "kinetic_energy": "O 72%, S 18%", "motion": "shifts SO₄ groups"}, {"frequency_cm-1": 102, "symmetry": "Ag", "relative_intensity": null, "raman_active": true, "kinetic_energy": "O 63%, S 26%", "motion": "shifts SO₄ groups"}, {"frequency_cm-1": 103, "symmetry": "B2g", "relative_intensity": null, "raman_active": true, "kinetic_energy": "O 78%"}, {"frequency_cm-1": 104, "symmetry": "B1u (∥ c)", "relative_intensity": 0, "raman_active": false, "kinetic_energy": "O 60%, Cs 21%, S 19%", "motion": "shifts SO₄ groups"}, {"frequency_cm-1": 106, "symmetry": "B3u (∥ a)", "relative_intensity": 12, "raman_active": false, "kinetic_energy": "O 49%, Cs 27%, S 23%", "motion": "shifts SO₄ groups"}, {"frequency_cm-1": 108, "symmetry": "Ag", "relative_intensity": null, "raman_active": true, "kinetic_energy": "O 59%, S 22%, Cs 19%", "motion": "shifts SO₄ groups"}, {"frequency_cm-1": 110, "symmetry": "B2u (∥ b)", "relative_intensity": 2, "raman_active": false, "kinetic_energy": "O 93%", "motion": "turns SO₄ groups"}, {"frequency_cm-1": 110, "symmetry": "Au", "relative_intensity": null, "raman_active": false, "kinetic_energy": "O 85%", "motion": "turns SO₄ groups"}, {"frequency_cm-1": 110, "symmetry": "B3u (∥ a)", "relative_intensity": 0, "raman_active": false, "kinetic_energy": "O 92%", "motion": "turns SO₄ groups"}, {"frequency_cm-1": 111, "symmetry": "B3g", "relative_intensity": null, "raman_active": true, "kinetic_energy": "O 96%", "motion": "turns SO₄ groups"}, {"frequency_cm-1": 116, "symmetry": "B1g", "relative_intensity": null, "raman_active": true, "kinetic_energy": "O 91%", "motion": "turns SO₄ groups"}, {"frequency_cm-1": 118, "symmetry": "B2g", "relative_intensity": null, "raman_active": true, "kinetic_energy": "O 62%, S 30%", "motion": "shifts SO₄ groups"}, {"frequency_cm-1": 118, "symmetry": "Ag", "relative_intensity": null, "raman_active": true, "kinetic_energy": "O 78%, Cs 17%", "motion": "turns SO₄ groups"}, {"frequency_cm-1": 119, "symmetry": "B1u (∥ c)", "relative_intensity": 5, "raman_active": false, "kinetic_energy": "O 73%"}, {"frequency_cm-1": 119, "symmetry": "B3g", "relative_intensity": null, "raman_active": true, "kinetic_energy": "O 82%", "motion": "turns SO₄ groups"}, {"frequency_cm-1": 122, "symmetry": "B2u (∥ b)", "relative_intensity": 6, "raman_active": false, "kinetic_energy": "O 81%", "motion": "turns SO₄ groups"}, {"frequency_cm-1": 124, "symmetry": "B1g", "relative_intensity": null, "raman_active": true, "kinetic_energy": "O 85%", "motion": "turns SO₄ groups"}, {"frequency_cm-1": 126, "symmetry": "B2g", "relative_intensity": null, "raman_active": true, "kinetic_energy": "O 69%, S 16%"}, {"frequency_cm-1": 127, "symmetry": "Au", "relative_intensity": null, "raman_active": false, "kinetic_energy": "O 88%", "motion": "turns SO₄ groups"}, {"frequency_cm-1": 136, "symmetry": "B3u (∥ a)", "relative_intensity": 0, "raman_active": false, "kinetic_energy": "O 66%, S 28%", "motion": "shifts SO₄ groups"}, {"frequency_cm-1": 435, "symmetry": "Ag", "relative_intensity": null, "raman_active": true, "kinetic_energy": "O 100%", "motion": "bends SO₄ groups"}, {"frequency_cm-1": 437, "symmetry": "B3u (∥ a)", "relative_intensity": 0, "raman_active": false, "kinetic_energy": "O 100%", "motion": "bends SO₄ groups"}, {"frequency_cm-1": 438, "symmetry": "B2g", "relative_intensity": null, "raman_active": true, "kinetic_energy": "O 100%", "motion": "bends SO₄ groups"}, {"frequency_cm-1": 440, "symmetry": "B2u (∥ b)", "relative_intensity": 0, "raman_active": false, "kinetic_energy": "O 100%", "motion": "bends SO₄ groups"}, {"frequency_cm-1": 441, "symmetry": "Au", "relative_intensity": null, "raman_active": false, "kinetic_energy": "O 100%", "motion": "bends SO₄ groups"}, {"frequency_cm-1": 441, "symmetry": "B1u (∥ c)", "relative_intensity": 0, "raman_active": false, "kinetic_energy": "O 100%", "motion": "bends SO₄ groups"}, {"frequency_cm-1": 442, "symmetry": "B3g", "relative_intensity": null, "raman_active": true, "kinetic_energy": "O 100%", "motion": "bends SO₄ groups"}, {"frequency_cm-1": 443, "symmetry": "B1g", "relative_intensity": null, "raman_active": true, "kinetic_energy": "O 100%", "motion": "bends SO₄ groups"}, {"frequency_cm-1": 597, "symmetry": "B1u (∥ c)", "relative_intensity": 7, "raman_active": false, "kinetic_energy": "O 78%, S 22%", "motion": "bends SO₄ groups"}, {"frequency_cm-1": 598, "symmetry": "Ag", "relative_intensity": null, "raman_active": true, "kinetic_energy": "O 78%, S 22%", "motion": "bends SO₄ groups"}, {"frequency_cm-1": 600, "symmetry": "B2g", "relative_intensity": null, "raman_active": true, "kinetic_energy": "O 79%, S 21%", "motion": "bends SO₄ groups"}, {"frequency_cm-1": 600, "symmetry": "B3u (∥ a)", "relative_intensity": 9, "raman_active": false, "kinetic_energy": "O 78%, S 22%", "motion": "bends SO₄ groups"}, {"frequency_cm-1": 601, "symmetry": "Au", "relative_intensity": null, "raman_active": false, "kinetic_energy": "O 78%, S 22%", "motion": "bends SO₄ groups"}, {"frequency_cm-1": 601, "symmetry": "B2u (∥ b)", "relative_intensity": 9, "raman_active": false, "kinetic_energy": "O 78%, S 22%", "motion": "bends SO₄ groups"}, {"frequency_cm-1": 602, "symmetry": "B3g", "relative_intensity": null, "raman_active": true, "kinetic_energy": "O 78%, S 22%", "motion": "bends SO₄ groups"}, {"frequency_cm-1": 602, "symmetry": "B1g", "relative_intensity": null, "raman_active": true, "kinetic_energy": "O 78%, S 22%", "motion": "bends SO₄ groups"}, {"frequency_cm-1": 604, "symmetry": "B1u (∥ c)", "relative_intensity": 2, "raman_active": false, "kinetic_energy": "O 78%, S 22%", "motion": "bends SO₄ groups"}, {"frequency_cm-1": 605, "symmetry": "B3u (∥ a)", "relative_intensity": 1, "raman_active": false, "kinetic_energy": "O 80%, S 20%", "motion": "bends SO₄ groups"}, {"frequency_cm-1": 606, "symmetry": "Ag", "relative_intensity": null, "raman_active": true, "kinetic_energy": "O 79%, S 21%", "motion": "bends SO₄ groups"}, {"frequency_cm-1": 612, "symmetry": "B2g", "relative_intensity": null, "raman_active": true, "kinetic_energy": "O 80%, S 20%", "motion": "bends SO₄ groups"}, {"frequency_cm-1": 964, "symmetry": "B1u (∥ c)", "relative_intensity": 0, "raman_active": false, "kinetic_energy": "O 100%", "motion": "stretches S–O symmetrically"}, {"frequency_cm-1": 964, "symmetry": "Ag", "relative_intensity": null, "raman_active": true, "kinetic_energy": "O 100%", "motion": "stretches S–O symmetrically"}, {"frequency_cm-1": 964, "symmetry": "B3u (∥ a)", "relative_intensity": 0, "raman_active": false, "kinetic_energy": "O 100%", "motion": "stretches S–O symmetrically"}, {"frequency_cm-1": 964, "symmetry": "B2g", "relative_intensity": null, "raman_active": true, "kinetic_energy": "O 100%", "motion": "stretches S–O symmetrically"}, {"frequency_cm-1": 1078, "symmetry": "Ag", "relative_intensity": null, "raman_active": true, "kinetic_energy": "O 54%, S 46%", "motion": "stretches S–O antisymmetrically"}, {"frequency_cm-1": 1085, "symmetry": "B1u (∥ c)", "relative_intensity": 95, "raman_active": false, "kinetic_energy": "O 54%, S 46%", "motion": "stretches S–O antisymmetrically"}, {"frequency_cm-1": 1085, "symmetry": "Au", "relative_intensity": null, "raman_active": false, "kinetic_energy": "O 55%, S 45%", "motion": "stretches S–O antisymmetrically"}, {"frequency_cm-1": 1085, "symmetry": "B2u (∥ b)", "relative_intensity": 100, "raman_active": false, "kinetic_energy": "O 54%, S 46%", "motion": "stretches S–O antisymmetrically"}, {"frequency_cm-1": 1085, "symmetry": "B1g", "relative_intensity": null, "raman_active": true, "kinetic_energy": "O 54%, S 46%", "motion": "stretches S–O antisymmetrically"}, {"frequency_cm-1": 1087, "symmetry": "B3g", "relative_intensity": null, "raman_active": true, "kinetic_energy": "O 54%, S 46%", "motion": "stretches S–O antisymmetrically"}, {"frequency_cm-1": 1088, "symmetry": "B2g", "relative_intensity": null, "raman_active": true, "kinetic_energy": "O 54%, S 46%", "motion": "stretches S–O antisymmetrically"}, {"frequency_cm-1": 1100, "symmetry": "B3u (∥ a)", "relative_intensity": 89, "raman_active": false, "kinetic_energy": "O 55%, S 45%", "motion": "stretches S–O antisymmetrically"}, {"frequency_cm-1": 1112, "symmetry": "B1u (∥ c)", "relative_intensity": 0, "raman_active": false, "kinetic_energy": "O 55%, S 45%", "motion": "stretches S–O antisymmetrically"}, {"frequency_cm-1": 1116, "symmetry": "Ag", "relative_intensity": null, "raman_active": true, "kinetic_energy": "O 54%, S 46%", "motion": "stretches S–O antisymmetrically"}, {"frequency_cm-1": 1132, "symmetry": "B3u (∥ a)", "relative_intensity": 2, "raman_active": false, "kinetic_energy": "O 54%, S 46%", "motion": "stretches S–O antisymmetrically"}, {"frequency_cm-1": 1134, "symmetry": "B2g", "relative_intensity": null, "raman_active": true, "kinetic_energy": "O 54%, S 46%", "motion": "stretches S–O antisymmetrically"}]}, "structure": {"cell": {"a": 8.279, "b": 6.259, "c": 10.962}, "sites": [["Cs", "4c", 0.0121, 0.25, 0.1982], ["Cs", "4c", 0.3264, 0.25, 0.9086], ["S", "4c", 0.2587, 0.25, 0.5828], ["O", "4c", 0.2026, 0.25, 0.4536], ["O", "4c", 0.4376, 0.25, 0.5881], ["O", "8d", 0.1949, 0.056, 0.6448]], "relaxed_in": "r²SCAN", "starting_structure": "a measured one from the Crystallography Open Database"}, "ground_state": {"method": "r²SCAN", "program": "dft", "energy_above_hull_meV_per_atom": 0, "magnetic_order": "none"}, "notes_on_the_results": {"notes": ["The second strongest line, at 1085 cm⁻¹, is 95% as strong as the strongest, so a small error could make them change places.", "The Born charges, as means over directions and each element's atoms, are 1.38 for Cs, 3.30 for S and −1.51 for O. A line's dipole needn't follow from the mean Born charges, since their principal values run from −2.33 to −1.05 for O.", "The remaining notes are on the crystal's structure and ground state.", "Learned potentials relaxed some other structures of this formula and put them higher, and DFT didn't calculate them, so one may still be lower."]}, "run_times": {"this_property": ["r²SCAN DFPT Γ-point phonons, permittivity and Born charges with their ground state (28 atoms, 24 k-points, further k-points of its own for the field's response): 76 s on 16 vCPUs (AMD EPYC)."]}}